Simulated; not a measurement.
{"formula": "Y3Cu4As4O2", "space_group": "I4/mmm", "property": "optical response and colour of a metal", "method": {"name": "r²SCAN", "program": "dft", "known_error": "In our tests on 21 metals, its reflectance near 633 nm missed the measured one by 4 percentage points in the median, but by 19 to 28 in copper, TiN and AuAl₂, and in an earlier test by 38 in VN."}, "notes": ["The spectrum is that of independent particles, without local fields or spin–orbit coupling. The free electrons' damping isn't calculated, but taken as 0.1 eV. The transitions between bands are smeared by 0.1 eV, and their lifetimes, which would smooth peaks and dips, are left out.", "A reflectance is a flat surface's at normal incidence, and the colour is that of its mirror reflection in daylight. They and ε are means over polarisations. The film is free-standing and has that mean ε, and the sunlight is AM1.5G. The sphere is far smaller than the wavelength, and a value for a range is a mean over photon energy.", "r²SCAN puts the filled d bands of Cu too high, so any transitions from them begin too low, in a true metal by some tenths of an eV.", "The lowest plasmon is taken as the first energy at which ε₁ rises through zero with an ε₂ under 2, or under 5 if that zero is sharp. The strongest peak of energy loss can lie far higher. Over 8 eV ε₁ often grazes zero, so the plasmon can be many eV wide, and another zero could have counted. Its energy hasn't been tested against measurement."], "structure": {"cell": {"a": 3.924, "c": 27.949}, "sites": [["Y", "2a", 0, 0, 0], ["Y", "4e", 0, 0, 0.289], ["Cu", "8g", 0, 0.5, 0.0999], ["As", "4e", 0, 0, 0.1499], ["As", "4e", 0, 0, 0.4536], ["O", "4d", 0, 0.5, 0.25]], "relaxed_in": "r²SCAN", "starting_structure": "a guess, made by putting other elements into a structure that a learned potential had relaxed, and scaling its cell"}, "values": {"unscreened_plasma_energy_of_free_electrons_eV": 3.09, "least_unscreened_plasma_energy_over_polarisations_eV": 0.73, "polarisation_of_plasmon_and_onset": "across c", "lowest_plasmon_eV": 15.25, "interband_onset_eV": null, "reflectance_percent": {"450 nm": 42, "550 nm": 46, "633 nm": 41, "650 nm": 39}, "permittivity_at_633_nm": {"ε1": 16, "ε2": 20}, "interband_ε2": {"0.5 eV": 14, "0.75 eV": 29, "1 eV": 16, "1.25 eV": 6.1, "1.5 eV": 5.7, "2 eV": 23, "3 eV": 9.2, "5 eV": 7.7}, "colour_CIELAB": {"L*": 73, "a*": -4, "b*": 4, "C*": 5}, "sunlight_absorbed_by_an_opaque_piece_percent": 55, "daylight_through_a_10_nm_film_percent": 28, "width_of_hyperbolic_range_eV": 0.24, "absorption_of_a_small_sphere_in_water_um2_per_um3": {"400 to 700 nm": 13, "700 to 1350 nm": 9.6}, "mean_interband_ε2_from_800_to_2500_nm": 15}, "ground_state": {"method": "r²SCAN", "program": "dft", "energy_above_hull_meV_per_atom": 33, "magnetic_order": "none"}, "notes_on_the_results": {"notes": ["The free electrons' plasma energy is 3.09 eV (3.7 across c and 0.7 along c). The plasmon is given for light polarised across c, where the crystal conducts best. That polarisation's ε₁ first rises through zero at 1.46 eV, but with an ε₂ of 4.9 that is too damped to count as a plasmon. With such a loss a zero counts only if its width is under a fifth of its energy, and this one's width is 0.56 eV. The lowest zero that is sharp, or has little loss, is the plasmon at 15.25 eV.", "Up to 8 eV, the mean ε₂ of the transitions between bands has local peaks of 29 at 0.8 eV and 25 at 2.0 eV. For light polarised across c, the ε₂ of the transitions between bands is already over 1 at 0.3 eV, the lowest energy that is looked at, so no onset is given. A clear window, in which it stays under 1 just above the plasmon, is looked for only where the plasmon lies under 5 eV.", "At 633 nm, by axis, ε is 8.2 + 6.2i across c and 33 + 47i along c. Depending on the polarisation, it reflects 30% across c and 63% along c, a contrast of 33 points.", "Between 0.5 and 5 eV, a small sphere of it in water absorbs with its most prominent peak at 1.31 eV, where its cross-section for each volume is 16 μm² per μm³ and ε is −2.7 + 6.0i for the polarisation that absorbs most. By 5 eV that cross-section has risen further, to 54. The sphere's plasmon needs ε₁ near −3.5 and a small ε₂.", "From 0.3 eV, the lowest energy that is looked at, to 0.54 eV the crystal is hyperbolic: ε₁ is negative for one polarisation and positive for another, and in both larger in size than ε₂. The loss matters least at 0.35 eV, where ε is −86 + 41i across c and 36 + 12i along c. Its upper end is set by the negative ε₁, and just beyond it ε is −20 + 21i across c."]}, "run_times": {"this_property": ["r²SCAN single point with independent-particle optics (13 atoms, 256 k-points, 128-point k-mesh for the optics, 172 bands, k·p interpolation between the k-points): 1.9 min on 4 vCPUs (Intel Xeon)."]}}